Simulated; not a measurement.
{"formula": "Na2Ge2S5", "space_group": "Cmcm", "property": "large polarons", "method": {"name": "r²SCAN, by Fröhlich's model and Feynman's solution of it, from the band masses, the Born charges and the vibrations at Γ", "program": "dft", "known_error": "In our tests on six simple semiconductors and halides, the electrons' coupling lay within 20% of the value that follows from measurements in five (listed by Devreese, arXiv:cond-mat/0004497) and was half of it in CuCl (whose measured phonon we took from memory), and holes, edges of d or f bands and compounds of Pb, Bi or Po weren't tested."}, "notes": ["Masses are in electron masses, at the polar phonons' energy from each band edge, and α is the Fröhlich coupling. The model leaves out short-range forces, which can trap a carrier whatever its α.", "Here k is in the reciprocal vectors of the cell that is given.", "The remaining notes are on the crystal's structure and ground state.", "A real form can lie above another if it is made at high pressure or temperature. DFT can also misrank two forms, as r²SCAN puts rutile above anatase, and hcp Co above bcc.", "The gap in r²SCAN is typically 20 to 30% too narrow, by our tests."], "caution": "The crystal's structure or ground state is in some doubt; see the notes after the results.", "values": {"electron_frohlich_coupling": 3.57, "electron_polaron_binding_meV": 80, "electron_polaron_mass_m_e": 2.1, "hole_frohlich_coupling": null, "hole_polaron_binding_meV": null, "hole_polaron_mass_m_e": null, "mean_longitudinal_polar_phonon_meV": 21}, "structure": {"cell": {"a": 12.898, "b": 12.924, "c": 10.589}, "sites": [["Na", "8e", 0.1486, 0, 0], ["Na", "8g", 0.1635, 0.2524, 0.25], ["Ge", "8f", 0, 0.2554, 0.5807], ["Ge", "8g", 0.1384, 0.546, 0.25], ["S", "4c", 0, 0.4436, 0.25], ["S", "4c", 0, 0.8462, 0.25], ["S", "8f", 0, 0.1571, 0.0829], ["S", "8g", 0.2255, 0.9522, 0.25], ["S", "16h", 0.1446, 0.3524, 0.5779]], "relaxed_in": "r²SCAN", "starting_structure": "a measured one from the Crystallography Open Database"}, "ground_state": {"method": "r²SCAN", "program": "dft", "energy_above_hull_meV_per_atom": 7, "magnetic_order": "none"}, "notes_on_the_results": {"notes": ["ε∞ is 4.12 and ε₀ is 9.94, and 1/ε∞ − 1/ε₀, as a mean over directions, is 0.142. The longitudinal polar modes that screen most lie between 11 and 54 meV. One mean stands for them only roughly.", "Electrons, at the zone-boundary point k = (0, 1, 0): the conductivity mass is 0.92, and α uses ⟨√m⟩² = 0.90. Summed over the polar modes, α is 3.57, and with a mean phonon of 21 meV the length √(ħ/2mω) is 14.1 Å. The polaron is bound by 79.8 meV, and its mass is 2.1. Another valley at Γ, 0.05 eV further from the gap, is left out.", "Holes, at the zone-boundary point k = (0.5, 0.5, 0): the conductivity mass is 1.5, and α uses ⟨√m⟩² = 2.3. Summed over the polar modes, α is 5.69, and with a mean phonon of 21 meV the length √(ħ/2mω) is 8.8 Å. The polaron is bound by 135 meV, and its mass is 61. With the band's anisotropy, the coupling adds to the polaron's mass, to first order, as α = 10.13 would in a round band. By direction and band, the masses run from about 0.48 to 28 or more, so one mass stands for them only roughly. The polaron's binding and mass are unsure, since so strongly coupled a carrier may well trap itself and hop, which a large polaron's model doesn't describe. The conductivity mass and the polaron's mass are unsure, since they depend on how the band is interpolated and averaged between the calculated directions. None of these numbers for the holes counts as a value, since in some directions their band turns back short of the energy at which its mass is fitted, so that the fitted masses jump from one direction to the next, and since in r²SCAN another valley at a point near k = (0, 0.17, 0.22), or a flat stretch of the band, lies within 0.05 eV of their edge, and the model leaves that out.", "Each band within 0.12 eV of an edge is calculated out to 0.4 Å⁻¹ from it, and interpolated smoothly between the calculated directions. The conductivity mass is from the carriers' mean squared speed in those bands, by Boltzmann's weights. Their kT is set to two fifths of the phonons' energy, so that a parabolic band's current would be carried at that energy.", "For the coupling and the range of masses, a band is taken as a parabola in each direction, which understates α and the polaron's mass where it flattens further out. Where it doesn't reach the phonons' energy, the parabola is fitted where it comes nearest to that, and is rough. In the coupling, a split-off band counts by its Boltzmann factor at 300 K, or is left out if it's over 0.04 eV away and flat in some direction. A polaron's mass is the conductivity mass times the factor that Feynman's whole solution gives for the ellipsoid that best fits its band.", "The remaining notes are on the crystal's structure and ground state.", "The crystal lies 7 meV per atom above another structure of this formula, one built by analogy with a form of Na₂Ge₂Se₅, in space group Pna2_1."]}, "run_times": {"this_property": ["r²SCAN DFPT Γ-point phonons, permittivity and Born charges with their ground state (36 atoms, 16 k-points, further k-points of its own for the field's response): 5.3 min on 16 vCPUs (Intel Xeon).", "r²SCAN single point with band energies, 7 runs (36 atoms, 16 k-points): from 6 s (bands at 4 k-points) to 75 s (bands at 91 k-points) on 16 vCPUs, summing to 3.1 min.", "Together these used 2.2 vCPU-hours."]}}